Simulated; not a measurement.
{"material": "amorphous Sb₂₂Ge₁₉Te₅₉", "family": "selector and phase-change alloys", "design": {"base": "Te", "second": "Sb", "second_percent": 22, "third": "Ge", "third_percent": 19, "fourth": null, "fourth_percent": 0}, "nominal_atomic_percent": {"Ge": 19.0, "Sb": 22.0, "Te": 59.0}, "method": "One cell of this glass, which learned potentials quenched from the melt and DFT then relaxed. One cell's values scatter about the glass's. The melts were cooled under a load, which was chosen to bring six trial glasses near their measured densities. So fast a quench leaves more disorder than a real glass has, and the composition may really crystallise or unmix. VASP then calculated the cells in r²SCAN+rVV10 at one k-point, without spin. A cell counts as relaxed if no force is over 0.15 eV/Å. A learned potential proposes how the ions follow a strain or a field, and directions in which it slides are pinned. That can leave one cell's modulus a fifth too high. The moduli are Voigt's averages, an upper bound. Neighbours are counted within 0.4 Å of the sum of their covalent radii but not across four-membered rings, and their means are over the atoms. The mean bond length averages each kind of bond's median. The formation energy is from the elements' crystals and molecules, whose runs had their own cutoff and k-meshes, with no correction. The electrons' responses are plain r²SCAN's. The spectrum is of independent electrons on a finer mesh, with the empty bands raised by HSE06's shift. Tauc's line is fitted where α is 100,000 to 400,000 per cm. The index is at 1550 nm, from that spectrum alone. The index leaves out the defects' absorption, below the Tauc gap or under 0.25 eV in r²SCAN. A nearly gapless cell's index can be a fifth from the others'.", "check_against_measurements": {"summary": "Against measurements on chalcogenide films and glasses, this method's mean error, and its root-mean-square error in a change, were: density 3% low and 4% (32 cases, and 1 with no value); Young's modulus 14% low and 20% (32 cases); index 7% high and 11% (18 cases); dielectric constant κ 4% high and 24% (8 cases, and 2 with no value); Tauc gap 22% low and 29% (27 cases). Over amorphous materials of all sorts, they were 1% high and 2% for 50 bond lengths, and 1% high and 13% for 53 coordination numbers. Between like materials the Tauc gap did no better than predicting no change. There were too few cases to judge dielectric constant κ. No formation energy or thermal conductivity was compared.", "properties": {"density": {"bar": "met", "least_change_taken_as_resolved": "10%"}, "Young's modulus": {"bar": "missed, with an error in a change of 20%, against a bar of 13% and 44% for predicting no change", "least_change_taken_as_resolved": "22%"}, "refractive index": {"bar": "missed, with an error in a change of 11%, against a bar of 3.5% and 22% for predicting no change", "least_change_taken_as_resolved": "13%"}, "mean bond length": {"bar": "missed, with an error in a change of 2.7% among films, against a bar of 2% and 22% for predicting no change", "least_change_taken_as_resolved": "4%"}, "mean coordination number": {"bar": "missed, with an error in a change of 13% (15% among films), against a bar of 10% and 69% for predicting no change", "least_change_taken_as_resolved": "17%"}}, "failed": {"Tauc gap, between like materials": "an error in a change of 29%, against a bar of 9% and 24% for predicting no change"}}, "atoms_in_the_cell": {"Ge": 19, "Sb": 22, "Te": 59}, "density_g_per_cm3": 5.625, "youngs_modulus_gpa": 21.984, "mean_coordination": 2.7, "mean_bond_length_angstrom": 2.797, "formation_energy_ev_per_atom": 0.032, "bulk_modulus_gpa": 17.642, "shear_modulus_gpa": 8.505, "failures": [], "structure_from_the_learned_potential": {"cubic_cell_side_angstrom": 14.867, "positions_angstrom": {"Ge": [[3.956, 13.288, 5.598], [7.497, 11.813, 3.559], [14.722, 7.685, 11.124], [4.363, 0.739, 3.335], [11.966, 13.567, 1.072], [11.384, 0.296, 7.705], [4.828, 5.63, 8.156], [11.367, 10.907, 3.454], [6.643, 7.201, 14.118], [4.599, 14.497, 11.739], [4.243, 4.065, 12.228], [5.47, 4.873, 4.13], [1.605, 1.179, 13.256], [7.195, 9.143, 9.788], [4.34, 8.295, 5.156], [14.203, 3.765, 5.621], [1.194, 5.538, 10.808], [13.675, 0.632, 11.19], [6.029, 7.159, 3.173]], "Sb": [[6.121, 11.212, 13.084], [14.444, 12.747, 8.644], [0.093, 12.731, 13.859], [9.173, 2.578, 11.979], [12.514, 2.602, 0.385], [0.944, 7.167, 7.283], [8.161, 14.541, 5.115], [2.777, 8.831, 13.898], [8.708, 7.126, 6.628], [8.837, 2.195, 3.746], [2.175, 1.274, 7.346], [12.619, 10.217, 13.509], [9.046, 4.673, 1.276], [10.165, 9.666, 0.102], [11.724, 4.936, 8.141], [7.157, 2.026, 1.309], [4.184, 11.182, 2.203], [8.542, 6.859, 10.711], [1.155, 5.619, 2.038], [10.19, 11.525, 6.931], [14.183, 9.124, 0.829], [8.936, 13.413, 11.304]], "Te": [[11.202, 4.489, 12.418], [4.989, 11.845, 10.507], [1.138, 9.855, 11.851], [4.764, 6.398, 0.96], [5.51, 1.23, 9.736], [4.09, 1.896, 13.721], [5.526, 11.203, 5.43], [11.872, 0.837, 2.555], [2.358, 9.722, 6.821], [5.974, 14.27, 1.79], [8.875, 10.665, 12.058], [8.545, 4.967, 8.614], [14.79, 4.321, 8.12], [9.722, 6.327, 13.932], [14.319, 6.117, 4.292], [14.319, 6.423, 14.789], [0.868, 1.791, 4.779], [11.387, 1.942, 10.194], [11.642, 4.516, 2.263], [6.936, 14.167, 13.188], [14.416, 0.754, 8.458], [2.694, 8.73, 2.729], [0.875, 0.041, 0.612], [11.654, 12.694, 9.324], [2.898, 7.218, 9.416], [3.417, 3.093, 9.941], [9.714, 8.807, 8.713], [2.379, 5.614, 13.235], [6.625, 10.054, 1.484], [11.806, 8.453, 2.247], [8.643, 6.875, 2.949], [11.605, 6.83, 6.012], [5.17, 0.757, 5.848], [7.13, 13.207, 9.105], [9.657, 1.382, 14.551], [13.849, 12.101, 2.057], [3.247, 11.703, 14.393], [8.705, 0.775, 7.706], [13.811, 8.433, 8.831], [14.127, 12.638, 5.842], [0.324, 2.981, 1.637], [12.283, 7.841, 12.111], [2.377, 13.84, 3.58], [11.656, 2.974, 6.08], [6.759, 4.909, 12.578], [7.176, 3.619, 5.625], [12.612, 10.238, 5.964], [12.36, 14.024, 13.388], [2.731, 13.367, 7.872], [14.713, 2.831, 12.33], [1.1, 10.384, 4.434], [4.305, 3.191, 2.398], [9.019, 9.839, 4.704], [1.531, 13.991, 11.608], [5.103, 8.472, 12.259], [10.896, 13.678, 5.096], [5.966, 8.058, 7.523], [3.446, 5.498, 5.741], [9.684, 12.263, 1.18]]}}, "structure_relaxed_by_dft": {"cubic_cell_side_angstrom": 15.068, "positions_angstrom": {"Ge": [[4.027, 13.387, 5.776], [7.565, 11.96, 3.519], [15.05, 7.769, 11.293], [4.306, 0.641, 3.497], [12.195, 13.657, 1.093], [11.495, 0.308, 7.789], [4.814, 5.545, 8.1], [11.493, 11.036, 3.557], [6.847, 7.249, 14.307], [4.701, 14.711, 11.936], [4.401, 4.189, 11.831], [5.542, 4.967, 4.144], [1.772, 1.302, 13.447], [7.147, 9.051, 10.046], [4.446, 8.486, 5.199], [14.211, 4.139, 5.59], [1.131, 5.505, 10.976], [13.929, 0.729, 11.349], [6.065, 7.294, 3.04]], "Sb": [[6.22, 11.326, 13.391], [14.597, 12.966, 8.784], [0.284, 13.023, 14.217], [9.422, 2.767, 11.977], [12.306, 2.47, 0.138], [0.996, 7.268, 7.39], [8.281, 14.732, 5.188], [2.837, 8.743, 14.105], [8.722, 7.352, 6.748], [8.743, 2.283, 3.868], [2.197, 0.976, 7.424], [13.016, 10.306, 13.895], [9.113, 4.784, 1.22], [10.422, 9.758, 0.07], [11.809, 5.146, 8.26], [6.958, 2.143, 1.467], [4.258, 11.36, 2.244], [8.613, 6.814, 10.872], [1.25, 5.843, 2.217], [10.23, 11.652, 7.036], [14.385, 9.18, 1.143], [9.1, 13.438, 11.619]], "Te": [[11.419, 4.632, 12.646], [5.141, 12.02, 10.785], [1.328, 9.894, 12.015], [4.972, 6.215, 0.833], [5.573, 1.096, 9.791], [4.255, 2.174, 13.689], [5.675, 11.375, 5.511], [11.892, 0.793, 2.416], [2.56, 9.814, 6.953], [5.953, 14.545, 1.834], [8.94, 10.679, 12.292], [8.651, 5.08, 8.609], [14.929, 4.435, 8.101], [9.977, 6.511, 14.175], [14.452, 6.463, 4.29], [14.629, 6.562, 0.022], [0.652, 2.331, 4.402], [11.619, 2.095, 10.213], [11.724, 4.44, 2.125], [7.08, 14.367, 13.389], [14.621, 0.783, 8.55], [2.798, 8.96, 2.875], [1.107, 0.184, 0.674], [11.773, 13.03, 9.352], [2.918, 7.036, 9.519], [3.282, 2.667, 9.523], [9.678, 9.013, 8.87], [2.614, 5.685, 13.236], [6.698, 10.064, 1.607], [11.864, 8.566, 2.349], [8.72, 6.889, 3.006], [11.669, 7.153, 6.136], [5.24, 0.667, 5.968], [7.326, 13.288, 9.38], [9.729, 1.425, 14.512], [14.097, 12.258, 2.174], [3.348, 11.737, 14.644], [8.79, 0.658, 7.832], [14.103, 8.538, 8.991], [14.305, 12.716, 5.978], [0.197, 3.245, 1.828], [12.678, 7.943, 12.449], [2.341, 13.95, 3.806], [11.679, 3.374, 6.025], [6.933, 5.029, 12.658], [7.075, 3.602, 5.779], [12.645, 10.265, 6.165], [12.703, 14.166, 13.627], [2.865, 13.388, 8.117], [14.989, 2.895, 12.551], [1.164, 10.656, 4.688], [4.342, 3.105, 2.498], [9.084, 10.057, 4.725], [1.542, 14.278, 11.83], [5.222, 8.616, 12.536], [11.034, 13.851, 5.218], [5.935, 8.071, 7.743], [3.45, 5.711, 5.671], [9.906, 12.344, 1.193]]}}, "run_times": ["melt and quench on a learned NEP in LAMMPS, and an anneal on PET-MAD-S 1.6, 6 runs (100 atoms): 1,496 to 1,924 s each on 4 vCPUs (AMD EPYC).", "r²SCAN+rVV10 relaxation in VASP, 5 runs (100 atoms): 778 to 1,723 s each on 16 vCPUs (AMD EPYC, Intel Xeon).", "r²SCAN response to a field in VASP, 3 runs (100 atoms): 4,494 to 11,606 s each on 16 vCPUs (AMD EPYC, Intel Xeon).", "r²SCAN+rVV10 elastic constants in VASP, 5 runs (100 atoms): 714 to 1,560 s each on 16 vCPUs (AMD EPYC, Intel Xeon).", "HSE06 levels in VASP, 3 runs (100 atoms): 137 to 211 s each on 16 vCPUs (AMD EPYC, Intel Xeon).", "r²SCAN optical spectrum in VASP, 3 runs (100 atoms): 441 to 607 s each on 16 vCPUs (AMD EPYC, Intel Xeon).", "r²SCAN+rVV10 force constants in VASP (100 atoms): 509 s on 16 vCPUs (Intel Xeon)."]}